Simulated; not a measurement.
{"formula": "Rb3Al2(PO4)3", "space_group": "Cmc2_1", "property": "effective masses", "method": {"name": "r²SCAN without spin–orbit coupling or phonons, as the bare bands' conductivity masses, averaged over each edge's carriers at 300 K", "program": "The DFT code and BoltzTraP2 26.3.1", "known_error": "We have no test on bands as narrow as its holes', whose masses depend strongly on the functional, and whose real carriers often hop as small polarons, while in our tests the electrons' masses of 12 semiconductors were 8% off HSE06's."}, "notes": ["A carrier's mass is the harmonic mean over directions.", "The distance to the next band is the least at one k-point, among the states within 0.1 eV of the edge.", "A density-of-states mass gives the effective density of states at 300 K, and can lie under the conductivity mass where a band isn't parabolic.", "Values are capped at 50 mₑ. A heavier mass is only rough, and the interpolation's noise can make it far too light.", "Coordinates of k are in the reciprocal axes of the conventional cell.", "The remaining notes are on the crystal's structure and ground state.", "A real form can lie above another if it is made at high pressure or temperature. DFT can also misrank two forms, as r²SCAN puts rutile above anatase, and hcp Co above bcc.", "The gap in r²SCAN is typically 20 to 30% too narrow, by our tests."], "caution": "The crystal's structure or ground state is in some doubt; see the notes after the results.", "values": {"electron_mass_mₑ": 0.52, "electron_masses_by_direction_mₑ": {"along c": 0.51, "along b": 0.52, "along a": 0.52}, "electron_density_of_states_mass_mₑ": 0.51, "effective_density_of_conduction_states_at_300_K_per_cm3": 9.3e+18, "conduction_bottom_at": "Γ", "distance_to_the_next_conduction_band_eV": 1.78, "hole_mass_mₑ": "over 50", "hole_masses_by_direction_mₑ": {"along c": "over 50", "along b": "over 50", "along a": "over 50"}, "hole_density_of_states_mass_mₑ": 30, "effective_density_of_valence_states_at_300_K_per_cm3": 4.2e+21, "valence_top_at": "zone-boundary point k = (1, 0, 0)", "distance_to_the_next_valence_band_eV": 0.0}, "structure": {"cell": {"a": 17.154, "b": 8.56, "c": 8.904}, "sites": [["Rb", "4a", 0, 0.1457, 0], ["Rb", "8b", 0.1137, 0.4482, 0.307], ["Al", "8b", 0.1675, 0.1565, 0.6539], ["P", "4a", 0, 0.2704, 0.5912], ["P", "8b", 0.2053, 0.1687, 0.9912], ["O", "4a", 0, 0.1938, 0.4387], ["O", "4a", 0, 0.4468, 0.5887], ["O", "8b", 0.0713, 0.2108, 0.6893], ["O", "8b", 0.1541, 0.3068, 0.0186], ["O", "8b", 0.1688, 0.0195, 0.059], ["O", "8b", 0.2111, 0.3115, 0.5561], ["O", "8b", 0.2181, 0.1332, 0.8221]], "relaxed_in": "r²SCAN", "starting_structure": "a measured one from the Crystallography Open Database"}, "ground_state": {"method": "r²SCAN", "program": "dft", "energy_above_hull_meV_per_atom": 6, "magnetic_order": "none"}, "notes_on_the_results": {"notes": ["The valence band comes within 0.02 eV of its top at Γ too.", "Holes, whose edge lies at the zone-boundary point k = (1, 0, 0): 160 mₑ along c, 990 along b and 18000 along a, with a harmonic mean of 410. Their band comes within 0.02 eV of that edge at Γ, where the gap counts as direct. Their density-of-states mass, with all bands and valleys, is 30.5 mₑ. At the edge's own wavevector, the next band lies 0.03 eV lower. Among the states within 0.1 eV of the edge, that vertical distance falls to zero.", "The remaining notes are on the crystal's structure and ground state.", "The crystal lies 6 meV per atom above another structure of this formula, one built by analogy with a form of Tl₃Al₂P₃O₁₂, in space group Pnma."]}, "run_times": {"this_property": ["r²SCAN single point with band energies, 6 runs (40 atoms, 3×3×3 k-mesh): from 15 s (bands at 1 k-point) to 2.4 min (bands at 320 k-points) on 16 vCPUs (AMD EPYC), summing to 6.7 min.", "BoltzTraP2, band interpolation and Boltzmann transport (40 atoms, 5 bands, 133 irreducible k-points): 3 s on 4 vCPUs (AMD EPYC).", "Together these used 1.8 vCPU-hours."]}}